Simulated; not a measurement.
{"series": "the Si vacancy in a stack of SiO₂ on the polar faces of 4H-SiC, by its depth at interface 2, the C face, (000-1), of 4H-SiC under SiO₂", "what_changes": "its depth, and with it the local bonds and strain, and the potential of any built-in field, which in a glass is an accident of this small cell", "about": "These values are gathered from the members' own records, and the series may have further members that aren't given here. A pair of members is compared in the methods that have both. The methods disagree on it if two put it in opposite orders, each by more than any stated margin, and it's otherwise too close to tell if one is within that margin. Signs are counted likewise. A percentage is null where the mean size is within the margin. Agreement between methods doesn't show that they're right.", "quantities": [{"quantity": "the level +2/+1, in eV over the valence edge of 4H-SiC", "methods_and_checks": ["Plane-wave PAW DFT, with waves that fade out about a cutoff of 510 eV and end at 561, the one k-point (¼, ¼, ¼) and 0.01 eV of Gaussian smearing. The meta-GGA r²SCAN and the screened hybrid HSE06 each relaxed all the atoms, at a fixed lattice. Each cell is a periodic stack of 200 to 350 atoms or so, and a charge's images are corrected for in a model of layered dielectrics. Each charge has the lowest form that a search found near that site with the charge kept at the defect. Where a level lies outside the stack's gap, one of its charges is only metastable, and may lie several eV over a form that gives its carrier to the bands. A layer's band edges are calculated apart, in the same functional on a k-mesh, and lined up by the potential at its inner atoms. They are the bulk material's, and lack a thin layer's confinement, though a monolayer's are those of the lone sheet. A crystal's have r²SCAN's shift from spin–orbit coupling, which nothing else has, and a glass's lie in the tails of its bands. Against 10 measured levels of dangling bonds at Si and SiC under SiO₂, HSE06 was 0.58 eV off on average (28% of the gap). That failed our check, as it did no better between like cases than predicting no change. On Si its +1/0 levels were on average 0.31 eV too low (28%), and its 0/−1 levels 0.13 eV too high (12%). On SiC those of a C adatom over a second-layer C, which may not be the measured centre, were 2.01 eV too high (62%). On the hollow site, which was tried afterwards, its +1/0 level was 0.43 eV too low (13%), and its 0/−1 level 0.92 eV too high (28%). Against 46 measured levels of main-group defects in bulk crystals, placed in the middle of such stacks' channels, HSE06 gave a value for 43, and was 0.13 eV off on average (7% of the gap). That missed our marks, but beat predicting no change between like cases. Against 24 measured levels of transition metals placed likewise, HSE06 was 0.18 eV off on average (13% of the gap). That passed our check. Against 9 measured levels in insulators, which are less surely assigned, HSE06 gave a value for 7, and was 0.54 eV off on average (8% of the insulator's calculated gap), mostly too low. That missed our marks, but beat predicting no change between like cases. Against 36 measured valence offsets at insulators, HSE06 was 0.73 eV off on average (36% of their size), mostly too low. That missed our marks, but beat predicting no change between like cases. HSE06's isotropic hyperfine couplings were a median of 22% from 9 measured ones. That missed our marks, but beat predicting no change between like cases."], "members": [{"member": "1.3 Å into the 4H-SiC from interface 2, the C face, (000-1), of 4H-SiC under SiO₂ (at Si28, which was bonded to four C)", "note": "In r²SCAN the search found a lower electronic state for charge −4, whose energy is given without a relaxation of its own. In HSE06's charge +2, +1, 0, −1 and −2 a neighbouring C has moved into the vacant site and left its own, which makes another defect.", "HSE06": 1.19, "HISS": 1.34, "TASK": 0.95, "r²SCAN": 0.8}, {"member": "3.8 Å into the 4H-SiC from interface 2, the C face, (000-1), of 4H-SiC under SiO₂ (at Si53, which was bonded to four C)", "note": "In HSE06's charge +2, +1 and 0 a neighbouring C has moved into the vacant site and left its own, which makes another defect. So a level between such a charge and another joins two different defects.", "HSE06": 1.24, "HISS": 1.42, "TASK": 0.96, "r²SCAN": 0.85}, {"member": "6.4 Å into the 4H-SiC from interface 2, the C face, (000-1), of 4H-SiC under SiO₂ (at Si90, which was bonded to four C)", "note": "In HSE06's charge +2, +1 and 0 a neighbouring C has moved into the vacant site and left its own, which makes another defect. So a level between such a charge and another joins two different defects.", "HSE06": 1.29, "HISS": 1.45, "TASK": 1.04, "r²SCAN": 0.9}], "agreement": {"margin": 0.05, "HISS against HSE06": {"on_each_member's_sign": {"agree": 3, "disagree": 0}, "on_each_pair's_order": {"agree": 1, "disagree": 0, "too_close_to_tell": 2}, "mean_difference": 0.163, "mean_absolute_difference_as_percent_of_the_mean_size": 13.2, "mean_absolute_difference_in_changes_between_members_as_percent_of_their_mean_size": 30.0}, "TASK against HSE06": {"on_each_member's_sign": {"agree": 3, "disagree": 0}, "on_each_pair's_order": {"agree": 1, "disagree": 0, "too_close_to_tell": 2}, "mean_difference": -0.257, "mean_absolute_difference_as_percent_of_the_mean_size": 20.7, "mean_absolute_difference_in_changes_between_members_as_percent_of_their_mean_size": 40.0}, "r²SCAN against HSE06": {"on_each_member's_sign": {"agree": 3, "disagree": 0}, "on_each_pair's_order": {"agree": 1, "disagree": 0, "too_close_to_tell": 2}, "mean_difference": -0.39, "mean_absolute_difference_as_percent_of_the_mean_size": 31.5, "mean_absolute_difference_in_changes_between_members_as_percent_of_their_mean_size": 0.0}}}, {"quantity": "the level +1/0, in eV over the valence edge of 4H-SiC", "methods_and_checks": ["Plane-wave PAW DFT, with waves that fade out about a cutoff of 510 eV and end at 561, the one k-point (¼, ¼, ¼) and 0.01 eV of Gaussian smearing. The meta-GGA r²SCAN and the screened hybrid HSE06 each relaxed all the atoms, at a fixed lattice. Each cell is a periodic stack of 200 to 350 atoms or so, and a charge's images are corrected for in a model of layered dielectrics. Each charge has the lowest form that a search found near that site with the charge kept at the defect. Where a level lies outside the stack's gap, one of its charges is only metastable, and may lie several eV over a form that gives its carrier to the bands. A layer's band edges are calculated apart, in the same functional on a k-mesh, and lined up by the potential at its inner atoms. They are the bulk material's, and lack a thin layer's confinement, though a monolayer's are those of the lone sheet. A crystal's have r²SCAN's shift from spin–orbit coupling, which nothing else has, and a glass's lie in the tails of its bands. Against 10 measured levels of dangling bonds at Si and SiC under SiO₂, HSE06 was 0.58 eV off on average (28% of the gap). That failed our check, as it did no better between like cases than predicting no change. On Si its +1/0 levels were on average 0.31 eV too low (28%), and its 0/−1 levels 0.13 eV too high (12%). On SiC those of a C adatom over a second-layer C, which may not be the measured centre, were 2.01 eV too high (62%). On the hollow site, which was tried afterwards, its +1/0 level was 0.43 eV too low (13%), and its 0/−1 level 0.92 eV too high (28%). Against 46 measured levels of main-group defects in bulk crystals, placed in the middle of such stacks' channels, HSE06 gave a value for 43, and was 0.13 eV off on average (7% of the gap). That missed our marks, but beat predicting no change between like cases. Against 24 measured levels of transition metals placed likewise, HSE06 was 0.18 eV off on average (13% of the gap). That passed our check. Against 9 measured levels in insulators, which are less surely assigned, HSE06 gave a value for 7, and was 0.54 eV off on average (8% of the insulator's calculated gap), mostly too low. That missed our marks, but beat predicting no change between like cases. Against 36 measured valence offsets at insulators, HSE06 was 0.73 eV off on average (36% of their size), mostly too low. That missed our marks, but beat predicting no change between like cases. HSE06's isotropic hyperfine couplings were a median of 22% from 9 measured ones. That missed our marks, but beat predicting no change between like cases."], "members": [{"member": "1.3 Å into the 4H-SiC from interface 2, the C face, (000-1), of 4H-SiC under SiO₂ (at Si28, which was bonded to four C)", "note": "In HSE06 these two charges are never the lowest together. In r²SCAN the search found a lower electronic state for charge −4, whose energy is given without a relaxation of its own. In HSE06's charge +2, +1, 0, −1 and −2 a neighbouring C has moved into the vacant site and left its own, which makes another defect.", "HSE06": 2.62, "HISS": 3.09, "TASK": 2.38, "r²SCAN": 2.26}, {"member": "3.8 Å into the 4H-SiC from interface 2, the C face, (000-1), of 4H-SiC under SiO₂ (at Si53, which was bonded to four C)", "note": "In HSE06's charge +2, +1 and 0 a neighbouring C has moved into the vacant site and left its own, which makes another defect. So a level between such a charge and another joins two different defects.", "HSE06": 1.98, "HISS": 2.22, "TASK": 1.83, "r²SCAN": 1.58}, {"member": "6.4 Å into the 4H-SiC from interface 2, the C face, (000-1), of 4H-SiC under SiO₂ (at Si90, which was bonded to four C)", "note": "In HSE06 these two charges are never the lowest together. In HSE06's charge +2, +1 and 0 a neighbouring C has moved into the vacant site and left its own, which makes another defect. So a level between such a charge and another joins two different defects.", "HSE06": 2.11, "HISS": 2.42, "TASK": 1.93, "r²SCAN": 1.72}], "agreement": {"margin": 0.05, "HISS against HSE06": {"on_each_member's_sign": {"agree": 3, "disagree": 0}, "on_each_pair's_order": {"agree": 3, "disagree": 0}, "mean_difference": 0.34, "mean_absolute_difference_as_percent_of_the_mean_size": 15.2, "mean_absolute_difference_in_changes_between_members_as_percent_of_their_mean_size": 35.9}, "TASK against HSE06": {"on_each_member's_sign": {"agree": 3, "disagree": 0}, "on_each_pair's_order": {"agree": 3, "disagree": 0}, "mean_difference": -0.19, "mean_absolute_difference_as_percent_of_the_mean_size": 8.5, "mean_absolute_difference_in_changes_between_members_as_percent_of_their_mean_size": 14.1}, "r²SCAN against HSE06": {"on_each_member's_sign": {"agree": 3, "disagree": 0}, "on_each_pair's_order": {"agree": 3, "disagree": 0}, "mean_difference": -0.383, "mean_absolute_difference_as_percent_of_the_mean_size": 17.1, "mean_absolute_difference_in_changes_between_members_as_percent_of_their_mean_size": 6.2}}}, {"quantity": "the level +1/−1, in eV over the valence edge of 4H-SiC", "methods_and_checks": ["Plane-wave PAW DFT, with waves that fade out about a cutoff of 510 eV and end at 561, the one k-point (¼, ¼, ¼) and 0.01 eV of Gaussian smearing. The meta-GGA r²SCAN and the screened hybrid HSE06 each relaxed all the atoms, at a fixed lattice. Each cell is a periodic stack of 200 to 350 atoms or so, and a charge's images are corrected for in a model of layered dielectrics. Each charge has the lowest form that a search found near that site with the charge kept at the defect. Where a level lies outside the stack's gap, one of its charges is only metastable, and may lie several eV over a form that gives its carrier to the bands. A layer's band edges are calculated apart, in the same functional on a k-mesh, and lined up by the potential at its inner atoms. They are the bulk material's, and lack a thin layer's confinement, though a monolayer's are those of the lone sheet. A crystal's have r²SCAN's shift from spin–orbit coupling, which nothing else has, and a glass's lie in the tails of its bands. Against 10 measured levels of dangling bonds at Si and SiC under SiO₂, HSE06 was 0.58 eV off on average (28% of the gap). That failed our check, as it did no better between like cases than predicting no change. On Si its +1/0 levels were on average 0.31 eV too low (28%), and its 0/−1 levels 0.13 eV too high (12%). On SiC those of a C adatom over a second-layer C, which may not be the measured centre, were 2.01 eV too high (62%). On the hollow site, which was tried afterwards, its +1/0 level was 0.43 eV too low (13%), and its 0/−1 level 0.92 eV too high (28%). Against 46 measured levels of main-group defects in bulk crystals, placed in the middle of such stacks' channels, HSE06 gave a value for 43, and was 0.13 eV off on average (7% of the gap). That missed our marks, but beat predicting no change between like cases. Against 24 measured levels of transition metals placed likewise, HSE06 was 0.18 eV off on average (13% of the gap). That passed our check. Against 9 measured levels in insulators, which are less surely assigned, HSE06 gave a value for 7, and was 0.54 eV off on average (8% of the insulator's calculated gap), mostly too low. That missed our marks, but beat predicting no change between like cases. Against 36 measured valence offsets at insulators, HSE06 was 0.73 eV off on average (36% of their size), mostly too low. That missed our marks, but beat predicting no change between like cases. HSE06's isotropic hyperfine couplings were a median of 22% from 9 measured ones. That missed our marks, but beat predicting no change between like cases."], "members": [{"member": "1.3 Å into the 4H-SiC from interface 2, the C face, (000-1), of 4H-SiC under SiO₂ (at Si28, which was bonded to four C)", "note": "In r²SCAN the search found a lower electronic state for charge −4, whose energy is given without a relaxation of its own. In HSE06's charge +2, +1, 0, −1 and −2 a neighbouring C has moved into the vacant site and left its own, which makes another defect.", "HSE06": 2.55, "HISS": 2.94, "TASK": 2.32, "r²SCAN": 2.12}, {"member": "3.8 Å into the 4H-SiC from interface 2, the C face, (000-1), of 4H-SiC under SiO₂ (at Si53, which was bonded to four C)", "note": "In HSE06's charge +2, +1 and 0 a neighbouring C has moved into the vacant site and left its own, which makes another defect. So a level between such a charge and another joins two different defects.", "HSE06": 2.06, "HISS": 2.15, "TASK": 1.45, "r²SCAN": 1.44}, {"member": "6.4 Å into the 4H-SiC from interface 2, the C face, (000-1), of 4H-SiC under SiO₂ (at Si90, which was bonded to four C)", "note": "In HSE06's charge +2, +1 and 0 a neighbouring C has moved into the vacant site and left its own, which makes another defect. So a level between such a charge and another joins two different defects.", "HSE06": 2.1, "HISS": 2.24, "TASK": 1.39, "r²SCAN": 1.44}], "agreement": {"margin": 0.05, "HISS against HSE06": {"on_each_member's_sign": {"agree": 3, "disagree": 0}, "on_each_pair's_order": {"agree": 2, "disagree": 0, "too_close_to_tell": 1}, "mean_difference": 0.207, "mean_absolute_difference_as_percent_of_the_mean_size": 9.2, "mean_absolute_difference_in_changes_between_members_as_percent_of_their_mean_size": 61.2}, "TASK against HSE06": {"on_each_member's_sign": {"agree": 3, "disagree": 0}, "on_each_pair's_order": {"agree": 2, "disagree": 0, "too_close_to_tell": 1}, "mean_difference": -0.517, "mean_absolute_difference_as_percent_of_the_mean_size": 23.1, "mean_absolute_difference_in_changes_between_members_as_percent_of_their_mean_size": 98.0}, "r²SCAN against HSE06": {"on_each_member's_sign": {"agree": 3, "disagree": 0}, "on_each_pair's_order": {"agree": 2, "disagree": 0, "too_close_to_tell": 1}, "mean_difference": -0.57, "mean_absolute_difference_as_percent_of_the_mean_size": 25.5, "mean_absolute_difference_in_changes_between_members_as_percent_of_their_mean_size": 46.9}}}, {"quantity": "the level 0/−1, in eV over the valence edge of 4H-SiC", "methods_and_checks": ["Plane-wave PAW DFT, with waves that fade out about a cutoff of 510 eV and end at 561, the one k-point (¼, ¼, ¼) and 0.01 eV of Gaussian smearing. The meta-GGA r²SCAN and the screened hybrid HSE06 each relaxed all the atoms, at a fixed lattice. Each cell is a periodic stack of 200 to 350 atoms or so, and a charge's images are corrected for in a model of layered dielectrics. Each charge has the lowest form that a search found near that site with the charge kept at the defect. Where a level lies outside the stack's gap, one of its charges is only metastable, and may lie several eV over a form that gives its carrier to the bands. A layer's band edges are calculated apart, in the same functional on a k-mesh, and lined up by the potential at its inner atoms. They are the bulk material's, and lack a thin layer's confinement, though a monolayer's are those of the lone sheet. A crystal's have r²SCAN's shift from spin–orbit coupling, which nothing else has, and a glass's lie in the tails of its bands. Against 10 measured levels of dangling bonds at Si and SiC under SiO₂, HSE06 was 0.58 eV off on average (28% of the gap). That failed our check, as it did no better between like cases than predicting no change. On Si its +1/0 levels were on average 0.31 eV too low (28%), and its 0/−1 levels 0.13 eV too high (12%). On SiC those of a C adatom over a second-layer C, which may not be the measured centre, were 2.01 eV too high (62%). On the hollow site, which was tried afterwards, its +1/0 level was 0.43 eV too low (13%), and its 0/−1 level 0.92 eV too high (28%). Against 46 measured levels of main-group defects in bulk crystals, placed in the middle of such stacks' channels, HSE06 gave a value for 43, and was 0.13 eV off on average (7% of the gap). That missed our marks, but beat predicting no change between like cases. Against 24 measured levels of transition metals placed likewise, HSE06 was 0.18 eV off on average (13% of the gap). That passed our check. Against 9 measured levels in insulators, which are less surely assigned, HSE06 gave a value for 7, and was 0.54 eV off on average (8% of the insulator's calculated gap), mostly too low. That missed our marks, but beat predicting no change between like cases. Against 36 measured valence offsets at insulators, HSE06 was 0.73 eV off on average (36% of their size), mostly too low. That missed our marks, but beat predicting no change between like cases. HSE06's isotropic hyperfine couplings were a median of 22% from 9 measured ones. That missed our marks, but beat predicting no change between like cases."], "members": [{"member": "1.3 Å into the 4H-SiC from interface 2, the C face, (000-1), of 4H-SiC under SiO₂ (at Si28, which was bonded to four C)", "note": "In HSE06 these two charges are never the lowest together. In r²SCAN the search found a lower electronic state for charge −4, whose energy is given without a relaxation of its own. In HSE06's charge +2, +1, 0, −1 and −2 a neighbouring C has moved into the vacant site and left its own, which makes another defect.", "HSE06": 2.48, "HISS": 2.8, "TASK": 2.26, "r²SCAN": 1.98}, {"member": "3.8 Å into the 4H-SiC from interface 2, the C face, (000-1), of 4H-SiC under SiO₂ (at Si53, which was bonded to four C)", "note": "In HSE06's charge +2, +1 and 0 a neighbouring C has moved into the vacant site and left its own, which makes another defect. So a level between such a charge and another joins two different defects.", "HSE06": 2.14, "HISS": 2.07, "TASK": 1.08, "r²SCAN": 1.3}, {"member": "6.4 Å into the 4H-SiC from interface 2, the C face, (000-1), of 4H-SiC under SiO₂ (at Si90, which was bonded to four C)", "note": "In HSE06 these two charges are never the lowest together. In HSE06's charge +2, +1 and 0 a neighbouring C has moved into the vacant site and left its own, which makes another defect. So a level between such a charge and another joins two different defects.", "HSE06": 2.09, "HISS": 2.05, "TASK": 0.85, "r²SCAN": 1.17}], "agreement": {"margin": 0.05, "HISS against HSE06": {"on_each_member's_sign": {"agree": 3, "disagree": 0}, "on_each_pair's_order": {"agree": 2, "disagree": 0, "too_close_to_tell": 1}, "mean_difference": 0.07, "mean_absolute_difference_as_percent_of_the_mean_size": 6.4, "mean_absolute_difference_in_changes_between_members_as_percent_of_their_mean_size": 100.0}, "TASK against HSE06": {"on_each_member's_sign": {"agree": 3, "disagree": 0}, "on_each_pair's_order": {"agree": 2, "disagree": 0, "too_close_to_tell": 1}, "mean_difference": -0.84, "mean_absolute_difference_as_percent_of_the_mean_size": 37.6, "mean_absolute_difference_in_changes_between_members_as_percent_of_their_mean_size": 261.5}, "r²SCAN against HSE06": {"on_each_member's_sign": {"agree": 3, "disagree": 0}, "on_each_pair's_order": {"agree": 2, "disagree": 0, "too_close_to_tell": 1}, "mean_difference": -0.753, "mean_absolute_difference_as_percent_of_the_mean_size": 33.7, "mean_absolute_difference_in_changes_between_members_as_percent_of_their_mean_size": 107.7}}}, {"quantity": "the level −1/−2, in eV over the valence edge of 4H-SiC", "methods_and_checks": ["Plane-wave PAW DFT, with waves that fade out about a cutoff of 510 eV and end at 561, the one k-point (¼, ¼, ¼) and 0.01 eV of Gaussian smearing. The meta-GGA r²SCAN and the screened hybrid HSE06 each relaxed all the atoms, at a fixed lattice. Each cell is a periodic stack of 200 to 350 atoms or so, and a charge's images are corrected for in a model of layered dielectrics. Each charge has the lowest form that a search found near that site with the charge kept at the defect. Where a level lies outside the stack's gap, one of its charges is only metastable, and may lie several eV over a form that gives its carrier to the bands. A layer's band edges are calculated apart, in the same functional on a k-mesh, and lined up by the potential at its inner atoms. They are the bulk material's, and lack a thin layer's confinement, though a monolayer's are those of the lone sheet. A crystal's have r²SCAN's shift from spin–orbit coupling, which nothing else has, and a glass's lie in the tails of its bands. Against 10 measured levels of dangling bonds at Si and SiC under SiO₂, HSE06 was 0.58 eV off on average (28% of the gap). That failed our check, as it did no better between like cases than predicting no change. On Si its +1/0 levels were on average 0.31 eV too low (28%), and its 0/−1 levels 0.13 eV too high (12%). On SiC those of a C adatom over a second-layer C, which may not be the measured centre, were 2.01 eV too high (62%). On the hollow site, which was tried afterwards, its +1/0 level was 0.43 eV too low (13%), and its 0/−1 level 0.92 eV too high (28%). Against 46 measured levels of main-group defects in bulk crystals, placed in the middle of such stacks' channels, HSE06 gave a value for 43, and was 0.13 eV off on average (7% of the gap). That missed our marks, but beat predicting no change between like cases. Against 24 measured levels of transition metals placed likewise, HSE06 was 0.18 eV off on average (13% of the gap). That passed our check. Against 9 measured levels in insulators, which are less surely assigned, HSE06 gave a value for 7, and was 0.54 eV off on average (8% of the insulator's calculated gap), mostly too low. That missed our marks, but beat predicting no change between like cases. Against 36 measured valence offsets at insulators, HSE06 was 0.73 eV off on average (36% of their size), mostly too low. That missed our marks, but beat predicting no change between like cases. HSE06's isotropic hyperfine couplings were a median of 22% from 9 measured ones. That missed our marks, but beat predicting no change between like cases."], "members": [{"member": "1.3 Å into the 4H-SiC from interface 2, the C face, (000-1), of 4H-SiC under SiO₂ (at Si28, which was bonded to four C)", "note": "In r²SCAN the search found a lower electronic state for charge −4, whose energy is given without a relaxation of its own. In HSE06's charge +2, +1, 0, −1 and −2 a neighbouring C has moved into the vacant site and left its own, which makes another defect.", "HSE06": 3.49, "HISS": 3.97, "TASK": 3.25, "r²SCAN": 3.14}, {"member": "3.8 Å into the 4H-SiC from interface 2, the C face, (000-1), of 4H-SiC under SiO₂ (at Si53, which was bonded to four C)", "note": "In HSE06's charge +2, +1 and 0 a neighbouring C has moved into the vacant site and left its own, which makes another defect. So a level between such a charge and another joins two different defects.", "HSE06": 2.44, "HISS": 2.87, "TASK": 2.01, "r²SCAN": 2.05}, {"member": "6.4 Å into the 4H-SiC from interface 2, the C face, (000-1), of 4H-SiC under SiO₂ (at Si90, which was bonded to four C)", "note": "In HSE06's charge +2, +1 and 0 a neighbouring C has moved into the vacant site and left its own, which makes another defect. So a level between such a charge and another joins two different defects.", "HSE06": 2.4, "HISS": 2.8, "TASK": 1.98, "r²SCAN": 2.0}], "agreement": {"margin": 0.05, "HISS against HSE06": {"on_each_member's_sign": {"agree": 3, "disagree": 0}, "on_each_pair's_order": {"agree": 2, "disagree": 0, "too_close_to_tell": 1}, "mean_difference": 0.437, "mean_absolute_difference_as_percent_of_the_mean_size": 15.7, "mean_absolute_difference_in_changes_between_members_as_percent_of_their_mean_size": 7.3}, "TASK against HSE06": {"on_each_member's_sign": {"agree": 3, "disagree": 0}, "on_each_pair's_order": {"agree": 2, "disagree": 0, "too_close_to_tell": 1}, "mean_difference": -0.363, "mean_absolute_difference_as_percent_of_the_mean_size": 13.1, "mean_absolute_difference_in_changes_between_members_as_percent_of_their_mean_size": 17.4}, "r²SCAN against HSE06": {"on_each_member's_sign": {"agree": 3, "disagree": 0}, "on_each_pair's_order": {"agree": 2, "disagree": 0, "too_close_to_tell": 1}, "mean_difference": -0.38, "mean_absolute_difference_as_percent_of_the_mean_size": 13.7, "mean_absolute_difference_in_changes_between_members_as_percent_of_their_mean_size": 4.6}}}, {"quantity": "the formation energy of charge +2, in eV, with atoms exchanged with their elements and the Fermi level at the valence edge of 4H-SiC", "methods_and_checks": ["Plane-wave PAW DFT, with waves that fade out about a cutoff of 510 eV and end at 561, the one k-point (¼, ¼, ¼) and 0.01 eV of Gaussian smearing. The meta-GGA r²SCAN and the screened hybrid HSE06 each relaxed all the atoms, at a fixed lattice. Each cell is a periodic stack of 200 to 350 atoms or so, and a charge's images are corrected for in a model of layered dielectrics. Each charge has the lowest form that a search found near that site with the charge kept at the defect. Where a level lies outside the stack's gap, one of its charges is only metastable, and may lie several eV over a form that gives its carrier to the bands. A layer's band edges are calculated apart, in the same functional on a k-mesh, and lined up by the potential at its inner atoms. They are the bulk material's, and lack a thin layer's confinement, though a monolayer's are those of the lone sheet. A crystal's have r²SCAN's shift from spin–orbit coupling, which nothing else has, and a glass's lie in the tails of its bands. Against 10 measured levels of dangling bonds at Si and SiC under SiO₂, HSE06 was 0.58 eV off on average (28% of the gap). That failed our check, as it did no better between like cases than predicting no change. On Si its +1/0 levels were on average 0.31 eV too low (28%), and its 0/−1 levels 0.13 eV too high (12%). On SiC those of a C adatom over a second-layer C, which may not be the measured centre, were 2.01 eV too high (62%). On the hollow site, which was tried afterwards, its +1/0 level was 0.43 eV too low (13%), and its 0/−1 level 0.92 eV too high (28%). Against 46 measured levels of main-group defects in bulk crystals, placed in the middle of such stacks' channels, HSE06 gave a value for 43, and was 0.13 eV off on average (7% of the gap). That missed our marks, but beat predicting no change between like cases. Against 24 measured levels of transition metals placed likewise, HSE06 was 0.18 eV off on average (13% of the gap). That passed our check. Against 9 measured levels in insulators, which are less surely assigned, HSE06 gave a value for 7, and was 0.54 eV off on average (8% of the insulator's calculated gap), mostly too low. That missed our marks, but beat predicting no change between like cases. Against 36 measured valence offsets at insulators, HSE06 was 0.73 eV off on average (36% of their size), mostly too low. That missed our marks, but beat predicting no change between like cases. HSE06's isotropic hyperfine couplings were a median of 22% from 9 measured ones. That missed our marks, but beat predicting no change between like cases."], "members": [{"member": "1.3 Å into the 4H-SiC from interface 2, the C face, (000-1), of 4H-SiC under SiO₂ (at Si28, which was bonded to four C)", "note": "In r²SCAN the search found a lower electronic state for charge −4, whose energy is given without a relaxation of its own. In HSE06's charge +2, +1, 0, −1 and −2 a neighbouring C has moved into the vacant site and left its own, which makes another defect.", "HSE06": 0.04, "HISS": -0.08, "r²SCAN": 0.78}, {"member": "3.8 Å into the 4H-SiC from interface 2, the C face, (000-1), of 4H-SiC under SiO₂ (at Si53, which was bonded to four C)", "note": "In HSE06's charge +2, +1 and 0 a neighbouring C has moved into the vacant site and left its own, which makes another defect. So a level between such a charge and another joins two different defects.", "HSE06": 4.08, "HISS": 4.23, "r²SCAN": 4.78}, {"member": "6.4 Å into the 4H-SiC from interface 2, the C face, (000-1), of 4H-SiC under SiO₂ (at Si90, which was bonded to four C)", "note": "In HSE06's charge +2, +1 and 0 a neighbouring C has moved into the vacant site and left its own, which makes another defect. So a level between such a charge and another joins two different defects.", "HSE06": 4.05, "HISS": 4.12, "r²SCAN": 4.81}], "agreement": {"margin": 0.05, "all methods": {"on_each_member's_sign": {"agree": 2, "disagree": 1}, "on_each_pair's_order": {"agree": 2, "disagree": 0, "too_close_to_tell": 1}}, "HISS against HSE06": {"on_each_member's_sign": {"agree": 2, "disagree": 0, "too_close_to_tell": 1}, "on_each_pair's_order": {"agree": 2, "disagree": 0, "too_close_to_tell": 1}, "mean_difference": 0.0333, "mean_absolute_difference_as_percent_of_the_mean_size": 4.2, "mean_absolute_difference_in_changes_between_members_as_percent_of_their_mean_size": 6.7}, "r²SCAN against HSE06": {"on_each_member's_sign": {"agree": 2, "disagree": 0, "too_close_to_tell": 1}, "on_each_pair's_order": {"agree": 2, "disagree": 0, "too_close_to_tell": 1}, "mean_difference": 0.733, "mean_absolute_difference_as_percent_of_the_mean_size": 26.9, "mean_absolute_difference_in_changes_between_members_as_percent_of_their_mean_size": 1.5}}}, {"quantity": "the formation energy of charge +1, in eV, with atoms exchanged with their elements and the Fermi level at the valence edge of 4H-SiC", "methods_and_checks": ["Plane-wave PAW DFT, with waves that fade out about a cutoff of 510 eV and end at 561, the one k-point (¼, ¼, ¼) and 0.01 eV of Gaussian smearing. The meta-GGA r²SCAN and the screened hybrid HSE06 each relaxed all the atoms, at a fixed lattice. Each cell is a periodic stack of 200 to 350 atoms or so, and a charge's images are corrected for in a model of layered dielectrics. Each charge has the lowest form that a search found near that site with the charge kept at the defect. Where a level lies outside the stack's gap, one of its charges is only metastable, and may lie several eV over a form that gives its carrier to the bands. A layer's band edges are calculated apart, in the same functional on a k-mesh, and lined up by the potential at its inner atoms. They are the bulk material's, and lack a thin layer's confinement, though a monolayer's are those of the lone sheet. A crystal's have r²SCAN's shift from spin–orbit coupling, which nothing else has, and a glass's lie in the tails of its bands. Against 10 measured levels of dangling bonds at Si and SiC under SiO₂, HSE06 was 0.58 eV off on average (28% of the gap). That failed our check, as it did no better between like cases than predicting no change. On Si its +1/0 levels were on average 0.31 eV too low (28%), and its 0/−1 levels 0.13 eV too high (12%). On SiC those of a C adatom over a second-layer C, which may not be the measured centre, were 2.01 eV too high (62%). On the hollow site, which was tried afterwards, its +1/0 level was 0.43 eV too low (13%), and its 0/−1 level 0.92 eV too high (28%). Against 46 measured levels of main-group defects in bulk crystals, placed in the middle of such stacks' channels, HSE06 gave a value for 43, and was 0.13 eV off on average (7% of the gap). That missed our marks, but beat predicting no change between like cases. Against 24 measured levels of transition metals placed likewise, HSE06 was 0.18 eV off on average (13% of the gap). That passed our check. Against 9 measured levels in insulators, which are less surely assigned, HSE06 gave a value for 7, and was 0.54 eV off on average (8% of the insulator's calculated gap), mostly too low. That missed our marks, but beat predicting no change between like cases. Against 36 measured valence offsets at insulators, HSE06 was 0.73 eV off on average (36% of their size), mostly too low. That missed our marks, but beat predicting no change between like cases. HSE06's isotropic hyperfine couplings were a median of 22% from 9 measured ones. That missed our marks, but beat predicting no change between like cases."], "members": [{"member": "1.3 Å into the 4H-SiC from interface 2, the C face, (000-1), of 4H-SiC under SiO₂ (at Si28, which was bonded to four C)", "note": "In r²SCAN the search found a lower electronic state for charge −4, whose energy is given without a relaxation of its own. In HSE06's charge +2, +1, 0, −1 and −2 a neighbouring C has moved into the vacant site and left its own, which makes another defect.", "HSE06": 1.23, "HISS": 1.26, "r²SCAN": 1.58}, {"member": "3.8 Å into the 4H-SiC from interface 2, the C face, (000-1), of 4H-SiC under SiO₂ (at Si53, which was bonded to four C)", "note": "In HSE06's charge +2, +1 and 0 a neighbouring C has moved into the vacant site and left its own, which makes another defect. So a level between such a charge and another joins two different defects.", "HSE06": 5.32, "HISS": 5.65, "r²SCAN": 5.63}, {"member": "6.4 Å into the 4H-SiC from interface 2, the C face, (000-1), of 4H-SiC under SiO₂ (at Si90, which was bonded to four C)", "note": "In HSE06's charge +2, +1 and 0 a neighbouring C has moved into the vacant site and left its own, which makes another defect. So a level between such a charge and another joins two different defects.", "HSE06": 5.34, "HISS": 5.57, "r²SCAN": 5.71}], "agreement": {"margin": 0.05, "all methods": {"on_each_member's_sign": {"agree": 3, "disagree": 0}, "on_each_pair's_order": {"agree": 2, "disagree": 1}}, "HISS against HSE06": {"on_each_member's_sign": {"agree": 3, "disagree": 0}, "on_each_pair's_order": {"agree": 2, "disagree": 0, "too_close_to_tell": 1}, "mean_difference": 0.197, "mean_absolute_difference_as_percent_of_the_mean_size": 5.0, "mean_absolute_difference_in_changes_between_members_as_percent_of_their_mean_size": 7.3}, "r²SCAN against HSE06": {"on_each_member's_sign": {"agree": 3, "disagree": 0}, "on_each_pair's_order": {"agree": 2, "disagree": 0, "too_close_to_tell": 1}, "mean_difference": 0.343, "mean_absolute_difference_as_percent_of_the_mean_size": 8.7, "mean_absolute_difference_in_changes_between_members_as_percent_of_their_mean_size": 1.5}}}, {"quantity": "the formation energy of charge 0, in eV, with atoms exchanged with their elements", "methods_and_checks": ["Plane-wave PAW DFT, with waves that fade out about a cutoff of 510 eV and end at 561, the one k-point (¼, ¼, ¼) and 0.01 eV of Gaussian smearing. The meta-GGA r²SCAN and the screened hybrid HSE06 each relaxed all the atoms, at a fixed lattice. Each cell is a periodic stack of 200 to 350 atoms or so, and a charge's images are corrected for in a model of layered dielectrics. Each charge has the lowest form that a search found near that site with the charge kept at the defect. Where a level lies outside the stack's gap, one of its charges is only metastable, and may lie several eV over a form that gives its carrier to the bands. A layer's band edges are calculated apart, in the same functional on a k-mesh, and lined up by the potential at its inner atoms. They are the bulk material's, and lack a thin layer's confinement, though a monolayer's are those of the lone sheet. A crystal's have r²SCAN's shift from spin–orbit coupling, which nothing else has, and a glass's lie in the tails of its bands. Against 10 measured levels of dangling bonds at Si and SiC under SiO₂, HSE06 was 0.58 eV off on average (28% of the gap). That failed our check, as it did no better between like cases than predicting no change. On Si its +1/0 levels were on average 0.31 eV too low (28%), and its 0/−1 levels 0.13 eV too high (12%). On SiC those of a C adatom over a second-layer C, which may not be the measured centre, were 2.01 eV too high (62%). On the hollow site, which was tried afterwards, its +1/0 level was 0.43 eV too low (13%), and its 0/−1 level 0.92 eV too high (28%). Against 46 measured levels of main-group defects in bulk crystals, placed in the middle of such stacks' channels, HSE06 gave a value for 43, and was 0.13 eV off on average (7% of the gap). That missed our marks, but beat predicting no change between like cases. Against 24 measured levels of transition metals placed likewise, HSE06 was 0.18 eV off on average (13% of the gap). That passed our check. Against 9 measured levels in insulators, which are less surely assigned, HSE06 gave a value for 7, and was 0.54 eV off on average (8% of the insulator's calculated gap), mostly too low. That missed our marks, but beat predicting no change between like cases. Against 36 measured valence offsets at insulators, HSE06 was 0.73 eV off on average (36% of their size), mostly too low. That missed our marks, but beat predicting no change between like cases. HSE06's isotropic hyperfine couplings were a median of 22% from 9 measured ones. That missed our marks, but beat predicting no change between like cases."], "members": [{"member": "1.3 Å into the 4H-SiC from interface 2, the C face, (000-1), of 4H-SiC under SiO₂ (at Si28, which was bonded to four C)", "note": "In r²SCAN the search found a lower electronic state for charge −4, whose energy is given without a relaxation of its own. In HSE06's charge +2, +1, 0, −1 and −2 a neighbouring C has moved into the vacant site and left its own, which makes another defect.", "HSE06": 3.85, "HISS": 4.35, "r²SCAN": 3.84}, {"member": "3.8 Å into the 4H-SiC from interface 2, the C face, (000-1), of 4H-SiC under SiO₂ (at Si53, which was bonded to four C)", "note": "In HSE06's charge +2, +1 and 0 a neighbouring C has moved into the vacant site and left its own, which makes another defect. So a level between such a charge and another joins two different defects.", "HSE06": 7.3, "HISS": 7.87, "r²SCAN": 7.21}, {"member": "6.4 Å into the 4H-SiC from interface 2, the C face, (000-1), of 4H-SiC under SiO₂ (at Si90, which was bonded to four C)", "note": "In HSE06's charge +2, +1 and 0 a neighbouring C has moved into the vacant site and left its own, which makes another defect. So a level between such a charge and another joins two different defects.", "HSE06": 7.45, "HISS": 7.99, "r²SCAN": 7.43}], "agreement": {"margin": 0.05, "all methods": {"on_each_member's_sign": {"agree": 3, "disagree": 0}, "on_each_pair's_order": {"agree": 3, "disagree": 0}}, "HISS against HSE06": {"on_each_member's_sign": {"agree": 3, "disagree": 0}, "on_each_pair's_order": {"agree": 3, "disagree": 0}, "mean_difference": 0.537, "mean_absolute_difference_as_percent_of_the_mean_size": 8.7, "mean_absolute_difference_in_changes_between_members_as_percent_of_their_mean_size": 1.9}, "r²SCAN against HSE06": {"on_each_member's_sign": {"agree": 3, "disagree": 0}, "on_each_pair's_order": {"agree": 3, "disagree": 0}, "mean_difference": -0.04, "mean_absolute_difference_as_percent_of_the_mean_size": 0.6, "mean_absolute_difference_in_changes_between_members_as_percent_of_their_mean_size": 2.2}}}, {"quantity": "the formation energy of charge −1, in eV, with atoms exchanged with their elements and the Fermi level at the valence edge of 4H-SiC", "methods_and_checks": ["Plane-wave PAW DFT, with waves that fade out about a cutoff of 510 eV and end at 561, the one k-point (¼, ¼, ¼) and 0.01 eV of Gaussian smearing. The meta-GGA r²SCAN and the screened hybrid HSE06 each relaxed all the atoms, at a fixed lattice. Each cell is a periodic stack of 200 to 350 atoms or so, and a charge's images are corrected for in a model of layered dielectrics. Each charge has the lowest form that a search found near that site with the charge kept at the defect. Where a level lies outside the stack's gap, one of its charges is only metastable, and may lie several eV over a form that gives its carrier to the bands. A layer's band edges are calculated apart, in the same functional on a k-mesh, and lined up by the potential at its inner atoms. They are the bulk material's, and lack a thin layer's confinement, though a monolayer's are those of the lone sheet. A crystal's have r²SCAN's shift from spin–orbit coupling, which nothing else has, and a glass's lie in the tails of its bands. Against 10 measured levels of dangling bonds at Si and SiC under SiO₂, HSE06 was 0.58 eV off on average (28% of the gap). That failed our check, as it did no better between like cases than predicting no change. On Si its +1/0 levels were on average 0.31 eV too low (28%), and its 0/−1 levels 0.13 eV too high (12%). On SiC those of a C adatom over a second-layer C, which may not be the measured centre, were 2.01 eV too high (62%). On the hollow site, which was tried afterwards, its +1/0 level was 0.43 eV too low (13%), and its 0/−1 level 0.92 eV too high (28%). Against 46 measured levels of main-group defects in bulk crystals, placed in the middle of such stacks' channels, HSE06 gave a value for 43, and was 0.13 eV off on average (7% of the gap). That missed our marks, but beat predicting no change between like cases. Against 24 measured levels of transition metals placed likewise, HSE06 was 0.18 eV off on average (13% of the gap). That passed our check. Against 9 measured levels in insulators, which are less surely assigned, HSE06 gave a value for 7, and was 0.54 eV off on average (8% of the insulator's calculated gap), mostly too low. That missed our marks, but beat predicting no change between like cases. Against 36 measured valence offsets at insulators, HSE06 was 0.73 eV off on average (36% of their size), mostly too low. That missed our marks, but beat predicting no change between like cases. HSE06's isotropic hyperfine couplings were a median of 22% from 9 measured ones. That missed our marks, but beat predicting no change between like cases."], "members": [{"member": "1.3 Å into the 4H-SiC from interface 2, the C face, (000-1), of 4H-SiC under SiO₂ (at Si28, which was bonded to four C)", "note": "In r²SCAN the search found a lower electronic state for charge −4, whose energy is given without a relaxation of its own. In HSE06's charge +2, +1, 0, −1 and −2 a neighbouring C has moved into the vacant site and left its own, which makes another defect.", "HSE06": 6.33, "HISS": 7.14, "r²SCAN": 5.82}, {"member": "3.8 Å into the 4H-SiC from interface 2, the C face, (000-1), of 4H-SiC under SiO₂ (at Si53, which was bonded to four C)", "note": "In HSE06's charge +2, +1 and 0 a neighbouring C has moved into the vacant site and left its own, which makes another defect. So a level between such a charge and another joins two different defects.", "HSE06": 9.45, "HISS": 9.94, "r²SCAN": 8.51}, {"member": "6.4 Å into the 4H-SiC from interface 2, the C face, (000-1), of 4H-SiC under SiO₂ (at Si90, which was bonded to four C)", "note": "In HSE06's charge +2, +1 and 0 a neighbouring C has moved into the vacant site and left its own, which makes another defect. So a level between such a charge and another joins two different defects.", "HSE06": 9.54, "HISS": 10.04, "r²SCAN": 8.6}], "agreement": {"margin": 0.05, "all methods": {"on_each_member's_sign": {"agree": 3, "disagree": 0}, "on_each_pair's_order": {"agree": 3, "disagree": 0}}, "HISS against HSE06": {"on_each_member's_sign": {"agree": 3, "disagree": 0}, "on_each_pair's_order": {"agree": 3, "disagree": 0}, "mean_difference": 0.6, "mean_absolute_difference_as_percent_of_the_mean_size": 7.1, "mean_absolute_difference_in_changes_between_members_as_percent_of_their_mean_size": 10.0}, "r²SCAN against HSE06": {"on_each_member's_sign": {"agree": 3, "disagree": 0}, "on_each_pair's_order": {"agree": 3, "disagree": 0}, "mean_difference": -0.797, "mean_absolute_difference_as_percent_of_the_mean_size": 9.4, "mean_absolute_difference_in_changes_between_members_as_percent_of_their_mean_size": 13.4}}}, {"quantity": "the formation energy of charge −2, in eV, with atoms exchanged with their elements and the Fermi level at the valence edge of 4H-SiC", "methods_and_checks": ["Plane-wave PAW DFT, with waves that fade out about a cutoff of 510 eV and end at 561, the one k-point (¼, ¼, ¼) and 0.01 eV of Gaussian smearing. The meta-GGA r²SCAN and the screened hybrid HSE06 each relaxed all the atoms, at a fixed lattice. Each cell is a periodic stack of 200 to 350 atoms or so, and a charge's images are corrected for in a model of layered dielectrics. Each charge has the lowest form that a search found near that site with the charge kept at the defect. Where a level lies outside the stack's gap, one of its charges is only metastable, and may lie several eV over a form that gives its carrier to the bands. A layer's band edges are calculated apart, in the same functional on a k-mesh, and lined up by the potential at its inner atoms. They are the bulk material's, and lack a thin layer's confinement, though a monolayer's are those of the lone sheet. A crystal's have r²SCAN's shift from spin–orbit coupling, which nothing else has, and a glass's lie in the tails of its bands. Against 10 measured levels of dangling bonds at Si and SiC under SiO₂, HSE06 was 0.58 eV off on average (28% of the gap). That failed our check, as it did no better between like cases than predicting no change. On Si its +1/0 levels were on average 0.31 eV too low (28%), and its 0/−1 levels 0.13 eV too high (12%). On SiC those of a C adatom over a second-layer C, which may not be the measured centre, were 2.01 eV too high (62%). On the hollow site, which was tried afterwards, its +1/0 level was 0.43 eV too low (13%), and its 0/−1 level 0.92 eV too high (28%). Against 46 measured levels of main-group defects in bulk crystals, placed in the middle of such stacks' channels, HSE06 gave a value for 43, and was 0.13 eV off on average (7% of the gap). That missed our marks, but beat predicting no change between like cases. Against 24 measured levels of transition metals placed likewise, HSE06 was 0.18 eV off on average (13% of the gap). That passed our check. Against 9 measured levels in insulators, which are less surely assigned, HSE06 gave a value for 7, and was 0.54 eV off on average (8% of the insulator's calculated gap), mostly too low. That missed our marks, but beat predicting no change between like cases. Against 36 measured valence offsets at insulators, HSE06 was 0.73 eV off on average (36% of their size), mostly too low. That missed our marks, but beat predicting no change between like cases. HSE06's isotropic hyperfine couplings were a median of 22% from 9 measured ones. That missed our marks, but beat predicting no change between like cases."], "members": [{"member": "1.3 Å into the 4H-SiC from interface 2, the C face, (000-1), of 4H-SiC under SiO₂ (at Si28, which was bonded to four C)", "note": "In r²SCAN the search found a lower electronic state for charge −4, whose energy is given without a relaxation of its own. In HSE06's charge +2, +1, 0, −1 and −2 a neighbouring C has moved into the vacant site and left its own, which makes another defect.", "HSE06": 9.82, "HISS": 11.11, "r²SCAN": 8.96}, {"member": "3.8 Å into the 4H-SiC from interface 2, the C face, (000-1), of 4H-SiC under SiO₂ (at Si53, which was bonded to four C)", "note": "In HSE06's charge +2, +1 and 0 a neighbouring C has moved into the vacant site and left its own, which makes another defect. So a level between such a charge and another joins two different defects.", "HSE06": 11.89, "HISS": 12.81, "r²SCAN": 10.56}, {"member": "6.4 Å into the 4H-SiC from interface 2, the C face, (000-1), of 4H-SiC under SiO₂ (at Si90, which was bonded to four C)", "note": "In HSE06's charge +2, +1 and 0 a neighbouring C has moved into the vacant site and left its own, which makes another defect. So a level between such a charge and another joins two different defects.", "HSE06": 11.93, "HISS": 12.85, "r²SCAN": 10.6}], "agreement": {"margin": 0.05, "all methods": {"on_each_member's_sign": {"agree": 3, "disagree": 0}, "on_each_pair's_order": {"agree": 2, "disagree": 0, "too_close_to_tell": 1}}, "HISS against HSE06": {"on_each_member's_sign": {"agree": 3, "disagree": 0}, "on_each_pair's_order": {"agree": 2, "disagree": 0, "too_close_to_tell": 1}, "mean_difference": 1.04, "mean_absolute_difference_as_percent_of_the_mean_size": 9.3, "mean_absolute_difference_in_changes_between_members_as_percent_of_their_mean_size": 17.5}, "r²SCAN against HSE06": {"on_each_member's_sign": {"agree": 3, "disagree": 0}, "on_each_pair's_order": {"agree": 2, "disagree": 0, "too_close_to_tell": 1}, "mean_difference": -1.17, "mean_absolute_difference_as_percent_of_the_mean_size": 10.5, "mean_absolute_difference_in_changes_between_members_as_percent_of_their_mean_size": 22.3}}}, {"quantity": "the level −2/−3, in eV over the valence edge of 4H-SiC", "methods_and_checks": ["Plane-wave PAW DFT, with waves that fade out about a cutoff of 510 eV and end at 561, the one k-point (¼, ¼, ¼) and 0.01 eV of Gaussian smearing. The meta-GGA r²SCAN and the screened hybrid HSE06 each relaxed all the atoms, at a fixed lattice. Each cell is a periodic stack of 200 to 350 atoms or so, and a charge's images are corrected for in a model of layered dielectrics. Each charge has the lowest form that a search found near that site with the charge kept at the defect. Where a level lies outside the stack's gap, one of its charges is only metastable, and may lie several eV over a form that gives its carrier to the bands. A layer's band edges are calculated apart, in the same functional on a k-mesh, and lined up by the potential at its inner atoms. They are the bulk material's, and lack a thin layer's confinement, though a monolayer's are those of the lone sheet. A crystal's have r²SCAN's shift from spin–orbit coupling, which nothing else has, and a glass's lie in the tails of its bands. Against 10 measured levels of dangling bonds at Si and SiC under SiO₂, HSE06 was 0.58 eV off on average (28% of the gap). That failed our check, as it did no better between like cases than predicting no change. On Si its +1/0 levels were on average 0.31 eV too low (28%), and its 0/−1 levels 0.13 eV too high (12%). On SiC those of a C adatom over a second-layer C, which may not be the measured centre, were 2.01 eV too high (62%). On the hollow site, which was tried afterwards, its +1/0 level was 0.43 eV too low (13%), and its 0/−1 level 0.92 eV too high (28%). Against 46 measured levels of main-group defects in bulk crystals, placed in the middle of such stacks' channels, HSE06 gave a value for 43, and was 0.13 eV off on average (7% of the gap). That missed our marks, but beat predicting no change between like cases. Against 24 measured levels of transition metals placed likewise, HSE06 was 0.18 eV off on average (13% of the gap). That passed our check. Against 9 measured levels in insulators, which are less surely assigned, HSE06 gave a value for 7, and was 0.54 eV off on average (8% of the insulator's calculated gap), mostly too low. That missed our marks, but beat predicting no change between like cases. Against 36 measured valence offsets at insulators, HSE06 was 0.73 eV off on average (36% of their size), mostly too low. That missed our marks, but beat predicting no change between like cases. HSE06's isotropic hyperfine couplings were a median of 22% from 9 measured ones. That missed our marks, but beat predicting no change between like cases."], "members": [{"member": "3.8 Å into the 4H-SiC from interface 2, the C face, (000-1), of 4H-SiC under SiO₂ (at Si53, which was bonded to four C)", "note": "In HSE06's charge +2, +1 and 0 a neighbouring C has moved into the vacant site and left its own, which makes another defect. So a level between such a charge and another joins two different defects.", "HSE06": 2.93, "HISS": 3.37, "TASK": 2.58, "r²SCAN": 2.56}, {"member": "6.4 Å into the 4H-SiC from interface 2, the C face, (000-1), of 4H-SiC under SiO₂ (at Si90, which was bonded to four C)", "note": "In HSE06's charge +2, +1 and 0 a neighbouring C has moved into the vacant site and left its own, which makes another defect. So a level between such a charge and another joins two different defects.", "HSE06": 2.7, "HISS": 3.14, "TASK": 2.35, "r²SCAN": 2.35}], "agreement": {"margin": 0.05, "HISS against HSE06": {"on_each_member's_sign": {"agree": 2, "disagree": 0}, "on_each_pair's_order": {"agree": 1, "disagree": 0}, "mean_difference": 0.44, "mean_absolute_difference_as_percent_of_the_mean_size": 15.6, "mean_absolute_difference_in_changes_between_members_as_percent_of_their_mean_size": 0.0}, "TASK against HSE06": {"on_each_member's_sign": {"agree": 2, "disagree": 0}, "on_each_pair's_order": {"agree": 1, "disagree": 0}, "mean_difference": -0.35, "mean_absolute_difference_as_percent_of_the_mean_size": 12.4, "mean_absolute_difference_in_changes_between_members_as_percent_of_their_mean_size": 0.0}, "r²SCAN against HSE06": {"on_each_member's_sign": {"agree": 2, "disagree": 0}, "on_each_pair's_order": {"agree": 1, "disagree": 0}, "mean_difference": -0.36, "mean_absolute_difference_as_percent_of_the_mean_size": 12.8, "mean_absolute_difference_in_changes_between_members_as_percent_of_their_mean_size": 8.7}}}, {"quantity": "the level −3/−4, in eV over the valence edge of 4H-SiC", "methods_and_checks": ["Plane-wave PAW DFT, with waves that fade out about a cutoff of 510 eV and end at 561, the one k-point (¼, ¼, ¼) and 0.01 eV of Gaussian smearing. The meta-GGA r²SCAN and the screened hybrid HSE06 each relaxed all the atoms, at a fixed lattice. Each cell is a periodic stack of 200 to 350 atoms or so, and a charge's images are corrected for in a model of layered dielectrics. Each charge has the lowest form that a search found near that site with the charge kept at the defect. Where a level lies outside the stack's gap, one of its charges is only metastable, and may lie several eV over a form that gives its carrier to the bands. A layer's band edges are calculated apart, in the same functional on a k-mesh, and lined up by the potential at its inner atoms. They are the bulk material's, and lack a thin layer's confinement, though a monolayer's are those of the lone sheet. A crystal's have r²SCAN's shift from spin–orbit coupling, which nothing else has, and a glass's lie in the tails of its bands. Against 10 measured levels of dangling bonds at Si and SiC under SiO₂, HSE06 was 0.58 eV off on average (28% of the gap). That failed our check, as it did no better between like cases than predicting no change. On Si its +1/0 levels were on average 0.31 eV too low (28%), and its 0/−1 levels 0.13 eV too high (12%). On SiC those of a C adatom over a second-layer C, which may not be the measured centre, were 2.01 eV too high (62%). On the hollow site, which was tried afterwards, its +1/0 level was 0.43 eV too low (13%), and its 0/−1 level 0.92 eV too high (28%). Against 46 measured levels of main-group defects in bulk crystals, placed in the middle of such stacks' channels, HSE06 gave a value for 43, and was 0.13 eV off on average (7% of the gap). That missed our marks, but beat predicting no change between like cases. Against 24 measured levels of transition metals placed likewise, HSE06 was 0.18 eV off on average (13% of the gap). That passed our check. Against 9 measured levels in insulators, which are less surely assigned, HSE06 gave a value for 7, and was 0.54 eV off on average (8% of the insulator's calculated gap), mostly too low. That missed our marks, but beat predicting no change between like cases. Against 36 measured valence offsets at insulators, HSE06 was 0.73 eV off on average (36% of their size), mostly too low. That missed our marks, but beat predicting no change between like cases. HSE06's isotropic hyperfine couplings were a median of 22% from 9 measured ones. That missed our marks, but beat predicting no change between like cases."], "members": [{"member": "3.8 Å into the 4H-SiC from interface 2, the C face, (000-1), of 4H-SiC under SiO₂ (at Si53, which was bonded to four C)", "note": "In HSE06's charge +2, +1 and 0 a neighbouring C has moved into the vacant site and left its own, which makes another defect. So a level between such a charge and another joins two different defects.", "HSE06": 3.46, "HISS": 3.94, "TASK": 3.13, "r²SCAN": 3.07}, {"member": "6.4 Å into the 4H-SiC from interface 2, the C face, (000-1), of 4H-SiC under SiO₂ (at Si90, which was bonded to four C)", "note": "In HSE06's charge +2, +1 and 0 a neighbouring C has moved into the vacant site and left its own, which makes another defect. So a level between such a charge and another joins two different defects.", "HSE06": 3.18, "HISS": 3.63, "TASK": 2.87, "r²SCAN": 2.82}], "agreement": {"margin": 0.05, "HISS against HSE06": {"on_each_member's_sign": {"agree": 2, "disagree": 0}, "on_each_pair's_order": {"agree": 1, "disagree": 0}, "mean_difference": 0.465, "mean_absolute_difference_as_percent_of_the_mean_size": 14.0, "mean_absolute_difference_in_changes_between_members_as_percent_of_their_mean_size": 10.7}, "TASK against HSE06": {"on_each_member's_sign": {"agree": 2, "disagree": 0}, "on_each_pair's_order": {"agree": 1, "disagree": 0}, "mean_difference": -0.32, "mean_absolute_difference_as_percent_of_the_mean_size": 9.6, "mean_absolute_difference_in_changes_between_members_as_percent_of_their_mean_size": 7.1}, "r²SCAN against HSE06": {"on_each_member's_sign": {"agree": 2, "disagree": 0}, "on_each_pair's_order": {"agree": 1, "disagree": 0}, "mean_difference": -0.375, "mean_absolute_difference_as_percent_of_the_mean_size": 11.3, "mean_absolute_difference_in_changes_between_members_as_percent_of_their_mean_size": 10.7}}}, {"quantity": "the formation energy of charge −3, in eV, with atoms exchanged with their elements and the Fermi level at the valence edge of 4H-SiC", "methods_and_checks": ["Plane-wave PAW DFT, with waves that fade out about a cutoff of 510 eV and end at 561, the one k-point (¼, ¼, ¼) and 0.01 eV of Gaussian smearing. The meta-GGA r²SCAN and the screened hybrid HSE06 each relaxed all the atoms, at a fixed lattice. Each cell is a periodic stack of 200 to 350 atoms or so, and a charge's images are corrected for in a model of layered dielectrics. Each charge has the lowest form that a search found near that site with the charge kept at the defect. Where a level lies outside the stack's gap, one of its charges is only metastable, and may lie several eV over a form that gives its carrier to the bands. A layer's band edges are calculated apart, in the same functional on a k-mesh, and lined up by the potential at its inner atoms. They are the bulk material's, and lack a thin layer's confinement, though a monolayer's are those of the lone sheet. A crystal's have r²SCAN's shift from spin–orbit coupling, which nothing else has, and a glass's lie in the tails of its bands. Against 10 measured levels of dangling bonds at Si and SiC under SiO₂, HSE06 was 0.58 eV off on average (28% of the gap). That failed our check, as it did no better between like cases than predicting no change. On Si its +1/0 levels were on average 0.31 eV too low (28%), and its 0/−1 levels 0.13 eV too high (12%). On SiC those of a C adatom over a second-layer C, which may not be the measured centre, were 2.01 eV too high (62%). On the hollow site, which was tried afterwards, its +1/0 level was 0.43 eV too low (13%), and its 0/−1 level 0.92 eV too high (28%). Against 46 measured levels of main-group defects in bulk crystals, placed in the middle of such stacks' channels, HSE06 gave a value for 43, and was 0.13 eV off on average (7% of the gap). That missed our marks, but beat predicting no change between like cases. Against 24 measured levels of transition metals placed likewise, HSE06 was 0.18 eV off on average (13% of the gap). That passed our check. Against 9 measured levels in insulators, which are less surely assigned, HSE06 gave a value for 7, and was 0.54 eV off on average (8% of the insulator's calculated gap), mostly too low. That missed our marks, but beat predicting no change between like cases. Against 36 measured valence offsets at insulators, HSE06 was 0.73 eV off on average (36% of their size), mostly too low. That missed our marks, but beat predicting no change between like cases. HSE06's isotropic hyperfine couplings were a median of 22% from 9 measured ones. That missed our marks, but beat predicting no change between like cases."], "members": [{"member": "3.8 Å into the 4H-SiC from interface 2, the C face, (000-1), of 4H-SiC under SiO₂ (at Si53, which was bonded to four C)", "note": "In HSE06's charge +2, +1 and 0 a neighbouring C has moved into the vacant site and left its own, which makes another defect. So a level between such a charge and another joins two different defects.", "HSE06": 14.82, "HISS": 16.19, "r²SCAN": 13.12}, {"member": "6.4 Å into the 4H-SiC from interface 2, the C face, (000-1), of 4H-SiC under SiO₂ (at Si90, which was bonded to four C)", "note": "In HSE06's charge +2, +1 and 0 a neighbouring C has moved into the vacant site and left its own, which makes another defect. So a level between such a charge and another joins two different defects.", "HSE06": 14.64, "HISS": 15.98, "r²SCAN": 12.95}], "agreement": {"margin": 0.05, "all methods": {"on_each_member's_sign": {"agree": 2, "disagree": 0}, "on_each_pair's_order": {"agree": 1, "disagree": 0}}, "HISS against HSE06": {"on_each_member's_sign": {"agree": 2, "disagree": 0}, "on_each_pair's_order": {"agree": 1, "disagree": 0}, "mean_difference": 1.36, "mean_absolute_difference_as_percent_of_the_mean_size": 9.2, "mean_absolute_difference_in_changes_between_members_as_percent_of_their_mean_size": 16.7}, "r²SCAN against HSE06": {"on_each_member's_sign": {"agree": 2, "disagree": 0}, "on_each_pair's_order": {"agree": 1, "disagree": 0}, "mean_difference": -1.7, "mean_absolute_difference_as_percent_of_the_mean_size": 11.5, "mean_absolute_difference_in_changes_between_members_as_percent_of_their_mean_size": 5.6}}}, {"quantity": "the formation energy of charge −4, in eV, with atoms exchanged with their elements and the Fermi level at the valence edge of 4H-SiC", "methods_and_checks": ["Plane-wave PAW DFT, with waves that fade out about a cutoff of 510 eV and end at 561, the one k-point (¼, ¼, ¼) and 0.01 eV of Gaussian smearing. The meta-GGA r²SCAN and the screened hybrid HSE06 each relaxed all the atoms, at a fixed lattice. Each cell is a periodic stack of 200 to 350 atoms or so, and a charge's images are corrected for in a model of layered dielectrics. Each charge has the lowest form that a search found near that site with the charge kept at the defect. Where a level lies outside the stack's gap, one of its charges is only metastable, and may lie several eV over a form that gives its carrier to the bands. A layer's band edges are calculated apart, in the same functional on a k-mesh, and lined up by the potential at its inner atoms. They are the bulk material's, and lack a thin layer's confinement, though a monolayer's are those of the lone sheet. A crystal's have r²SCAN's shift from spin–orbit coupling, which nothing else has, and a glass's lie in the tails of its bands. Against 10 measured levels of dangling bonds at Si and SiC under SiO₂, HSE06 was 0.58 eV off on average (28% of the gap). That failed our check, as it did no better between like cases than predicting no change. On Si its +1/0 levels were on average 0.31 eV too low (28%), and its 0/−1 levels 0.13 eV too high (12%). On SiC those of a C adatom over a second-layer C, which may not be the measured centre, were 2.01 eV too high (62%). On the hollow site, which was tried afterwards, its +1/0 level was 0.43 eV too low (13%), and its 0/−1 level 0.92 eV too high (28%). Against 46 measured levels of main-group defects in bulk crystals, placed in the middle of such stacks' channels, HSE06 gave a value for 43, and was 0.13 eV off on average (7% of the gap). That missed our marks, but beat predicting no change between like cases. Against 24 measured levels of transition metals placed likewise, HSE06 was 0.18 eV off on average (13% of the gap). That passed our check. Against 9 measured levels in insulators, which are less surely assigned, HSE06 gave a value for 7, and was 0.54 eV off on average (8% of the insulator's calculated gap), mostly too low. That missed our marks, but beat predicting no change between like cases. Against 36 measured valence offsets at insulators, HSE06 was 0.73 eV off on average (36% of their size), mostly too low. That missed our marks, but beat predicting no change between like cases. HSE06's isotropic hyperfine couplings were a median of 22% from 9 measured ones. That missed our marks, but beat predicting no change between like cases."], "members": [{"member": "3.8 Å into the 4H-SiC from interface 2, the C face, (000-1), of 4H-SiC under SiO₂ (at Si53, which was bonded to four C)", "note": "In HSE06's charge +2, +1 and 0 a neighbouring C has moved into the vacant site and left its own, which makes another defect. So a level between such a charge and another joins two different defects.", "HSE06": 18.28, "HISS": 20.13, "r²SCAN": 16.19}, {"member": "6.4 Å into the 4H-SiC from interface 2, the C face, (000-1), of 4H-SiC under SiO₂ (at Si90, which was bonded to four C)", "note": "In HSE06's charge +2, +1 and 0 a neighbouring C has moved into the vacant site and left its own, which makes another defect. So a level between such a charge and another joins two different defects.", "HSE06": 17.82, "HISS": 19.61, "r²SCAN": 15.77}], "agreement": {"margin": 0.05, "all methods": {"on_each_member's_sign": {"agree": 2, "disagree": 0}, "on_each_pair's_order": {"agree": 1, "disagree": 0}}, "HISS against HSE06": {"on_each_member's_sign": {"agree": 2, "disagree": 0}, "on_each_pair's_order": {"agree": 1, "disagree": 0}, "mean_difference": 1.82, "mean_absolute_difference_as_percent_of_the_mean_size": 10.1, "mean_absolute_difference_in_changes_between_members_as_percent_of_their_mean_size": 13.0}, "r²SCAN against HSE06": {"on_each_member's_sign": {"agree": 2, "disagree": 0}, "on_each_pair's_order": {"agree": 1, "disagree": 0}, "mean_difference": -2.07, "mean_absolute_difference_as_percent_of_the_mean_size": 11.5, "mean_absolute_difference_in_changes_between_members_as_percent_of_their_mean_size": 8.7}}}]}